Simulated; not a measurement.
{"guest": "N", "face": "Pt(111)", "about": "N on the face and between the atoms under it. That bears on whether it gathers at the face of a growing film of Pt, or is buried in it.", "coverage": "2 N atoms in the cell, or 4.2 on each nm². One goes under the face while the others stay on their sites.", "method": "Plane-wave PAW DFT in VASP 6.6.1, with its usual datasets at 450 eV. rev-vdW-DF2 made the structures, from the proposals of the learned potential PET-MAD. RPBE, BEEF-vdW and r²SCAN+rVV10 are single points on those, with all lengths scaled to each one's own lattice. The face is an ideal one, in a small cell with no other defect, and energies are electronic unless they say otherwise. The slab is Pt42, 11.4 Å thick with its lowest 14 atoms held, in a cell of 0.47 nm² by 24.9 Å. Its k-mesh is 3×3 for structures and 5×5 for energies, which are extrapolated from a Gaussian smearing of 0.2 eV, and have a dipole correction. The slab's runs have no spin, and each state was tested for a magnet from one start in rev-vdW-DF2. Against rev-vdW-DF2's, lengths are +1.0% in RPBE, +1.1% in BEEF-vdW, -0.4% in r²SCAN+rVV10. A depth is measured from the surface that a ball of radius 4 Å traces as it rolls over the film's nuclei. An atom is on the face where that is negative, shallow down to 2.15 Å, and deep from there to 4.3 Å.", "search": "PET-MAD relaxed 64 layers on the lone atom's sites, and DFT 3 of them. The layer is the lowest whose atoms all stay apart and on the face. The atom that goes under is PET-MAD's most weakly bound, among those whose removal moves no other by over 0.9 Å, if there are any. PET-MAD relaxed 279 starts of that atom, on the face and under it, and found 34 minima that leave the other atoms on their sites. DFT relaxed the lowest few of each zone. A zone's state is the lowest that ended there. Any structure in which whole planes of the film had slid was set aside, even if lower, since these values are for the unfaulted film. PET-MAD then tried 96 bands between near minima, and 48 pushes of the atom. A top is the highest saddle that DFT converged on the lowest route that was found between two states, and was followed down on both sides. A route may begin at any site on the face whose depth is less than −0.8 Å, since moves along the face are taken to be easier. A lower state or route may exist, and a hop this near the face needn't have the bulk's barrier.", "known_errors": ["Our check against measurements, mostly quoted ones, had only lone atoms in pure metals, with no halogen and only two on a lattice site. It added the interstitials' zero-point energies. For the deepest H's energy against the enthalpy of solution in the bulk, in 14 cases (H), rev-vdW-DF2 was off by a mean 0.11 eV (24% of their mean size), and by 21% in the changes between them, which met our mark. The first figure is 42% in RPBE, 52% in BEEF-vdW and 23% in r²SCAN+rVV10. For the face's state against the deepest, beside the enthalpy of segregation, in 15 cases (C, S, Si and H), rev-vdW-DF2 was off by a mean 0.29 eV (23% of their mean size), and by 56% in the changes between them, which missed our mark. The first figure is 25% in RPBE, 25% in BEEF-vdW and 30% in r²SCAN+rVV10. Those on a lattice site were off by 0.70 eV (50%) and 0.75 eV (79%), against measurements that we had marked beforehand as weak.", "For the barriers against measured ones, most of which are of diffusion in the bulk and were set beside the inner hop's, in 15 cases (C, H, N and O), rev-vdW-DF2 was off by a mean 0.24 eV (18% of their mean size), and by 34% in the changes between them, which missed our mark. The first figure is 17% in RPBE, 19% in BEEF-vdW and 19% in r²SCAN+rVV10.", "In random samples, the differences between a case's states and tops moved by a mean 0.01 eV (1% of their mean size) and at most 0.10 eV, in 174 cases, with two more k-points each way in rev-vdW-DF2. Lone atoms' formation energies then moved by a mean 0.01 eV (1% of their mean size) and at most 0.14 eV, in 171 cases. The Bader charges' grid wasn't tested.", "Our DFT code, a second code with its own datasets, differed on the energies between states and tops by a mean 0.02 eV (1% of their mean size) and at most 0.14 eV, in 122 cases, and in r²SCAN+rVV10 by a mean 0.02 eV (1% of their mean size) and at most 0.15 eV, in 122 cases. It didn't repeat the formation energies.", "On lattice sites, a larger slab moved those differences in rev-vdW-DF2 by a mean 0.11 eV (13% of their mean size) and at most 0.53 eV, in 18 cases, and the formation energies by a mean 0.09 eV (5% of their mean size) and at most 0.59 eV, in 20 cases.", "Between the atoms, a larger slab moved those differences in rev-vdW-DF2 by a mean 0.08 eV (4% of their mean size) and at most 0.37 eV, in 9 cases, and the formation energies by a mean 0.05 eV (4% of their mean size) and at most 0.20 eV, in 9 cases.", "With three times the starts, on the same potential, 1 of 119 states and 1 of 15 tops were new or over 0.05 eV lower."], "states": {"on the face": {"mean_formation_energy_eV": {"from": "NH3 less 3/2 H2, in the gas", "rev-vdW-DF2": 1.24, "RPBE": 1.54, "BEEF-vdW": 1.38, "r²SCAN+rVV10": 1.34, "range": "0.30 eV, 22% of their mean size", "signs": "agree"}, "in_rev-vdW-DF2": {"depth_Å": -1.38, "height_over_the_clean_face's_outermost_atoms_Å": 1.16, "nearest_neighbours_Å": {"Pt": [1.95, 1.95, 1.95]}, "nearest_other_guest_Å": 4.27, "bader_charge_e": -0.53, "largest_move_of_a_film_atom_Å": 0.12, "strain_energy_of_the_film_without_its_guests_on_the_structures_mesh_eV": 0.25, "wavenumbers_cm-1": "464 466 517", "it_and_its_neighbours_Å": "N 0.00 0.00 1.16; Pt -0.48 1.56 0.09; Pt -1.12 -1.19 0.09; Pt 1.59 -0.37 0.09; N 3.69 2.13 1.15"}}, "shallow": {"energy_over_that_on_the_face_eV": {"rev-vdW-DF2": 0.64, "RPBE": 0.7, "BEEF-vdW": 0.64, "r²SCAN+rVV10": 0.58, "range": "0.12 eV, 19% of their mean size", "signs": "agree"}, "in_rev-vdW-DF2": {"depth_Å": 0.1, "height_over_the_clean_face's_outermost_atoms_Å": -0.33, "nearest_neighbours_Å": {"Pt": [1.92, 1.92, 1.92, 2.0]}, "nearest_other_guest_Å": 4.52, "bader_charge_e": -0.64, "largest_move_of_a_film_atom_Å": 0.31, "strain_energy_of_the_film_without_its_guests_on_the_structures_mesh_eV": 1.03, "wavenumbers_cm-1": "491 661 664", "it_and_its_neighbours_Å": "N 0.00 0.00 -0.33; Pt -0.58 1.76 0.19; Pt 1.81 -0.38 0.19; Pt -1.24 -1.38 0.19; Pt 0.00 0.00 -2.33; N 3.69 2.13 1.18"}}, "deep": {"energy_over_that_on_the_face_eV": {"rev-vdW-DF2": 1.11, "RPBE": 1.11, "BEEF-vdW": 1.01, "r²SCAN+rVV10": 1.03, "range": "0.10 eV, 9% of their mean size", "signs": "agree"}, "in_rev-vdW-DF2": {"depth_Å": 2.74, "height_over_the_clean_face's_outermost_atoms_Å": -2.8, "nearest_neighbours_Å": {"Pt": [1.92, 1.92, 1.92, 1.94]}, "nearest_other_guest_Å": 4.07, "bader_charge_e": -0.63, "largest_move_of_a_film_atom_Å": 0.28, "strain_energy_of_the_film_without_its_guests_on_the_structures_mesh_eV": 1.4, "wavenumbers_cm-1": "643 656 657", "it_and_its_neighbours_Å": "N 0.00 0.00 -2.80; Pt -1.18 -1.35 -2.11; Pt -0.58 1.70 -2.11; Pt 1.76 -0.35 -2.11; Pt 0.00 0.00 -4.74; N 0.00 0.00 1.27"}}}, "barriers": {"rates": "By transition-state theory for one atom, at kT/h over the highest in free energy of the top and the two states, with no tunnelling or count of equivalent paths. Only that atom vibrates, harmonically and as in rev-vdW-DF2, with modes under 50 cm⁻¹ raised to that. At a top it has the two modes across its own motion.", "°C": [200, 300, 400], "from the face to the shallow state": {"route": "PET-MAD's route has 1 saddle.", "inward": {"barrier_eV": {"rev-vdW-DF2": 0.88, "RPBE": 0.9, "BEEF-vdW": 0.88, "r²SCAN+rVV10": 0.88, "range": "0.02 eV, 2% of their mean size"}, "rev-vdW-DF2_zero_point_change_to_the_top_eV": 0.0, "rev-vdW-DF2_prefactor_at_300_°C_per_s": "5.9e+12", "log10_rate_constant_per_s": {"rev-vdW-DF2": [3.4, 5.0, 6.2], "RPBE": [3.2, 4.9, 6.0], "BEEF-vdW": [3.4, 5.0, 6.2], "r²SCAN+rVV10": [3.4, 5.0, 6.2], "range": [0.2, 0.1, 0.2]}}, "outward": {"barrier_eV": {"rev-vdW-DF2": 0.24, "RPBE": 0.2, "BEEF-vdW": 0.23, "r²SCAN+rVV10": 0.3, "range": "0.10 eV, 41% of their mean size"}, "rev-vdW-DF2_zero_point_change_to_the_top_eV": -0.02, "rev-vdW-DF2_prefactor_at_300_°C_per_s": "7.9e+12", "log10_rate_constant_per_s": {"rev-vdW-DF2": [10.5, 11.0, 11.3], "RPBE": [11.0, 11.4, 11.6], "BEEF-vdW": [10.6, 11.0, 11.3], "r²SCAN+rVV10": [10.0, 10.5, 10.9], "range": [1.0, 0.9, 0.7]}}, "top_in_rev-vdW-DF2": {"depth_Å": -0.45, "height_over_the_clean_face's_outermost_atoms_Å": 0.2, "nearest_neighbours_Å": {"Pt": [1.88, 1.88, 1.88]}, "nearest_other_guest_Å": 4.37, "bader_charge_e": -0.63, "largest_move_of_a_film_atom_Å": 0.34, "strain_energy_of_the_film_without_its_guests_on_the_structures_mesh_eV": 1.1, "wavenumbers_cm-1": "724 727", "it_and_its_neighbours_Å": "N 0.00 0.00 0.20; Pt 1.84 -0.41 0.18; Pt -1.27 -1.39 0.18; Pt -0.57 1.80 0.18; N -3.69 2.13 1.16"}, "minima_on_its_two_sides_in_rev-vdW-DF2": {"outer": {"is": "on the face", "depth_Å": -1.38, "eV_against_the_top_on_the_structures_mesh": -0.9}, "inner": {"is": "shallow", "depth_Å": 0.1, "eV_against_the_top_on_the_structures_mesh": -0.23}}}, "from the shallow state to the deep state": "Unknown, which doesn't show that it's high. The search with the potential found no route."}, "doubts": ["Some of these results are doubtful; see the notes after them."], "notes_on_the_results": {"doubts": ["The state on the face isn't the lowest that was found. A structure with two guests bonded lies 1.20 eV lower, in rev-vdW-DF2 on the structures' mesh, and such structures weren't sought for themselves."]}, "run_times": ["rev-vdW-DF2 single points on a crystal at several volumes in VASP (1 atoms): 353 s on 16 vCPUs (Intel Xeon).", "RPBE single points on a crystal at several volumes in VASP (1 atoms): 21 s on 16 vCPUs (AMD EPYC).", "BEEF-vdW single points on a crystal at several volumes in VASP (1 atoms): 467 s on 16 vCPUs (AMD EPYC).", "r²SCAN+rVV10 single points on a crystal at several volumes in VASP (1 atoms): 132 s on 16 vCPUs (AMD EPYC).", "a search with the learned potential PET-MAD, 8 runs (42 to 44 atoms): 14 to 3,658 s each on 16 vCPUs (AMD EPYC, Intel Xeon).", "rev-vdW-DF2 relaxation of a slab in VASP, with the learned potential PET-MAD choosing the steps, 16 runs (42 to 44 atoms): 334 to 821 s each on 16 vCPUs (AMD EPYC, Intel Xeon).", "rev-vdW-DF2 single point on a slab in VASP, with Bader's charges by critic2, 10 runs (42 to 44 atoms): 361 to 938 s each on 16 vCPUs (AMD EPYC, Intel Xeon).", "RPBE, BEEF-vdW and r²SCAN+rVV10 single points on a slab in VASP, 5 runs (42 to 44 atoms): 2,242 to 3,456 s each on 16 vCPUs (AMD EPYC).", "rev-vdW-DF2 test for spin in VASP (42 atoms): 726 s on 16 vCPUs (Intel Xeon).", "rev-vdW-DF2 test for spin, force constants of a guest, and single point without it in VASP, 4 runs (44 atoms): 1,305 to 1,992 s each on 16 vCPUs (AMD EPYC, Intel Xeon).", "rev-vdW-DF2 search for a saddle in VASP, with the learned potential PET-MAD choosing the steps (44 atoms): 477 s on 16 vCPUs (Intel Xeon).", "rev-vdW-DF2 relaxations from a saddle's two sides in VASP, with the learned potential PET-MAD choosing the steps (44 atoms): 1,154 s on 16 vCPUs (AMD EPYC).", "rev-vdW-DF2 relaxation of a molecule, and its single points in four functionals, in VASP, 2 runs (2 to 4 atoms): 132 to 197 s each on 16 vCPUs (AMD EPYC, Intel Xeon)."]}